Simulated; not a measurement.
{"formula": "Cs2BaPuO6", "space_group": "Fm-3m", "property": "band gap", "method": {"name": "HSE06, without phonons or spin–orbit coupling, but for the values that name the coupling", "program": "dft", "known_error": "In our three tests on gaps that end in an empty f level, HSE06 without spin–orbit coupling lay 0 to 1.1 eV above the measured optical gap."}, "notes": ["The change that spin–orbit coupling makes to the gap is from HSE06 made self-consistent with it.", "The remaining notes are on the crystal's structure and ground state.", "The ground state's two gaps alone don't show whether spin–orbit coupling has inverted the bands."], "structure": {"cell": {"a": 9.238}, "sites": [["Cs", "8c", 0.25, 0.25, 0.25], ["Ba", "4a", 0, 0, 0], ["Pu", "4b", 0.5, 0.5, 0.5], ["O", "24e", 0.2871, 0, 0]], "relaxed_in": "r²SCAN", "starting_structure": "a calculated one from the Alexandria database"}, "values": {"band_gap_eV": 2.41, "gap_type": "direct", "valence_top_at": "Γ", "conduction_bottom_at": "Γ", "least_direct_gap_eV": 2.41, "band_gap_with_spin_orbit_eV": 1.9, "gap_type_with_spin_orbit": "indirect", "least_direct_gap_with_spin_orbit_eV": 1.94}, "ground_state": {"method": "r²SCAN", "program": "dft", "energy_above_hull_meV_per_atom": 55, "band_gap_eV": 0.58, "band_gap_with_spin_orbit_eV": 0.21, "magnetic_order": "none"}, "run_times": {"this_property": ["HSE06 single point (10 atoms, 4×4×4 k-mesh): 17 s on 16 vCPUs (Intel Xeon).", "HSE06+SOC single point (10 atoms, 4×4×4 k-mesh): 2.8 min on 16 vCPUs (Intel Xeon).", "Together these used 49 vCPU-minutes."]}}